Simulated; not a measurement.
{"formula": "Rb2CePuS4", "space_group": "P2/m", "property": "relaxed structure and formation energy", "method": {"name": "r²SCAN+rVV10", "program": "dft", "known_error": "On compounds of Pa to Cm in our tests, with or without rVV10, it missed over 50 measured formation enthalpies by 0.07 to 0.08 eV per atom and 147 volumes by 2.2% on average."}, "notes": ["A learned potential took the relaxation's first steps, and DFT finished it. No distortion of lower symmetry was looked for, except any that an order of spins or orbitals brings, so the crystal may be unstable against one.", "The hull is built from a list of measured and predicted phases of these elements, in the same method. Most of those were relaxed by a learned potential and then loosely by DFT, which in a few left the potential's cell as it was.", "In our tests the cohesive energies of Th to Cm missed by up to 1 eV per atom.", "The density takes Pu's mass number as 244.", "A label such as Rb1 counts that element's sites, in the structure's order.", "The formation energy is relative to bcc Rb, fcc Ce, distorted δ-Pu (not its usual form, antiferromagnetic in r²SCAN+rVV10, unlike the real metal) and orthorhombic S₈.", "Our list of phases has no other structure of this formula, so none was compared.", "r²SCAN leaves the 4f electron of trivalent Ce at the Fermi level, which can make an insulator a metal. A partly filled 4f shell has several states in r²SCAN, and a calculation can end in one that is up to 0.1 eV per atom above the lowest.", "A partly filled 5f shell has several states in r²SCAN, and a calculation can end in one that is up to 0.1 eV per atom above the lowest, with another gap and another ranking of the magnetic orders.", "The moments on plutonium are the spins alone, without the orbital moment, which opposes the spin and is usually as large or larger. The real moments on plutonium, and their order, may be quite different, or they may vanish. With five 5f electrons plutonium's real moment is about 1 μB at most, and with six it is zero, so a larger spin here doesn't mean a larger real moment.", "Plutonium has no stable isotope, so this crystal is radioactive.", "r²SCAN+rVV10 can choose the wrong magnetic order, or give one to a crystal that really has none.", "The moment on Ce is the spin alone, without the orbital moment, which opposes the spin and is usually larger."], "caution": "Some of these results are doubtful; see the notes after them.", "structure": {"cell": {"a": 7.302, "b": 4.195, "c": 7.96, "beta": 107.8}, "sites": [["Rb", "1a", 0, 0, 0], ["Rb", "1e", 0.5, 0.5, 0], ["Ce", "1f", 0, 0.5, 0.5], ["Pu", "1g", 0.5, 0, 0.5], ["S", "2m", 0.2364, 0, 0.6986], ["S", "2n", 0.272, 0.5, 0.3043]], "relaxed_in": "r²SCAN+rVV10", "before_relaxation": {"source": "a calculated one from the Alexandria database", "space_group": "P2/m", "cell": {"a": 7.258, "b": 4.191, "c": 8.034, "beta": 107.53}, "sites": [["Rb", "1a", 0, 0, 0], ["Rb", "1e", 0.5, 0.5, 0], ["Ce", "1f", 0, 0.5, 0.5], ["Pu", "1g", 0.5, 0, 0.5], ["S", "2m", 0.2321, 0, 0.6942], ["S", "2n", 0.2713, 0.5, 0.3091]]}}, "values": {"formation_energy_eV_per_atom": -2.04, "energy_above_hull_meV_per_atom": 0, "cohesive_energy_eV_per_atom": 4.79, "band_gap_eV": 0.3, "gap_is_direct": false, "least_direct_gap_eV": 0.86, "density_g_per_cm3": 4.89, "volume_Å3_per_atom": 29.02, "magnetic_order": "ferrimagnetic", "kind_of_order_is_decided_in_this_method": false, "net_moment_μB_per_formula_unit": 4.0, "dimensions_of_bonding": 3, "is_polar": false, "nearest_neighbours_Å": {"Pu–S": 2.83, "Ce–S": 2.87, "Rb–S": 3.32}, "neighbours": {"Rb1": "6 S at 3.36 Å [RbS₆ octahedron, angles 77 to 103°]", "Rb2": "6 S (4 at 3.32 and 2 at 3.33 Å) [RbS₆ octahedron, angles 77 to 103°]", "Ce": "6 S at 2.87 Å [CeS₆ octahedron, angles 84 to 96°]", "Pu": "6 S (4 at 2.83 and 2 at 2.84 Å) [PuS₆ octahedron, angles 84 to 96°]", "S1": "1 Pu at 2.84 Å, 2 Ce at 2.87 Å and 3 Rb (2 at 3.32 and 1 at 3.36 Å)", "S2": "2 Pu at 2.83 Å, 1 Ce at 2.87 Å and 3 Rb (1 at 3.33 and 2 at 3.36 Å)"}, "lowest_mixture_of_other_formulas": [{"formula": "RbCeS2", "space_group": "R-3m", "share_of_atoms": 0.5, "formation_energy_eV_per_atom": -2.128, "structure_is_from": "the Materials Project"}, {"formula": "RbPuS2", "space_group": "R-3m", "share_of_atoms": 0.5, "formation_energy_eV_per_atom": -1.953, "structure_is_by_analogy": true}], "energy_above_that_mixture_meV_per_atom": 0}, "notes_on_the_results": {"notes": ["Through its 6 S, Ce shares edges with 2 Ce and 4 Pu. Through its 6 S, Pu shares edges with 4 Ce and 2 Pu. That count leaves out Rb.", "The magnetic order is undecided, since the states that were compared may fill their orbitals differently.", "An earlier run with moments ended about 23 meV per atom below the ground state that is given, in a state of the electrons that the final runs didn't find again. So the crystal's energy is probably too high by about that, and the differences between its magnetic orders are in doubt.", "The band gap runs from the top of the valence bands at the zone-boundary point k = (0.5, 0.5, −0.5) in the minority spin to the bottom of the conduction bands at the zone-boundary point k = (0, 0.5, 0) in the other. The least direct gap within one spin lies at the zone-boundary point k = (0, 0.5, 0). r²SCAN puts the filled 5f levels of plutonium too high and the empty ones too low, so the real gap may be much wider than r²SCAN's. Here k is in the reciprocal axes of the conventional cell.", "Its bands and formation energy have no values with spin–orbit coupling, since the further runs for that didn't find the crystal's gap again, even without the coupling. In r²SCAN+rVV10 their gaps are 0.39 eV with it and 0.14 eV without it, on their own k-mesh."]}, "run_times": {"relaxation_and_ground_state": ["The learned potential PET-OMat, first guess at the structure, which DFT may not use (8 atoms): 8 s on 4 vCPUs (AMD EPYC).", "r²SCAN+rVV10 single point (8 atoms, 48 k-points, spin-polarised): 4.8 min on 4 vCPUs (AMD EPYC).", "r²SCAN+rVV10 single point, 20 runs (spin-polarised): from 48 s (8 atoms, 200 k-points, light settings) to 16 min (16 atoms, 90 k-points) on 16 vCPUs, summing to 67 min.", "r²SCAN+rVV10 relaxation, 5 runs (spin-polarised): from 68 s (8 atoms, 80 k-points, 2 steps) to 13 min (16 atoms, 40 k-points, 5 steps) on 16 vCPUs, summing to 28 min.", "r²SCAN+rVV10 relaxation, 3 runs (spin-polarised): from 7.0 min (8 atoms, 384 k-points, 4 steps) to 17 min (16 atoms, 90 k-points, 4 steps) on 32 vCPUs (Intel Xeon), summing to 41 min.", "r²SCAN+rVV10 relaxation, with its SCF unconverged, 2 runs (spin-polarised): 1.8 min (8 atoms, 384 k-points) and 4.0 min (16 atoms, 90 k-points) on 16 vCPUs (AMD EPYC).", "r²SCAN+rVV10 single point with band energies, 4 runs (8 atoms, 384 k-points, spin-polarised): from 70 s (bands at 168 k-points) to 7.0 min (bands at 30 k-points) on 16 vCPUs (AMD EPYC), summing to 14 min.", "r²SCAN+rVV10 single point with band energies (8 atoms, 54 k-points, bands at 14 k-points, spin-polarised): 2.8 min on 4 vCPUs (AMD EPYC).", "r²SCAN+rVV10+SOC single point with band energies, 2 runs (8 atoms, 54 k-points): 5.8 min (bands at 14 k-points) and 6.4 min (with a search for the band edges over many further k-points) on 16 vCPUs (AMD EPYC).", "Together these used 56 vCPU-hours."]}}